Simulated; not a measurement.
{"formula": "Sr2Pd3SnAs4", "space_group": "P-4m2", "property": "orbital make-up of the electronic states", "method": {"name": "r²SCAN, with Löwdin's projections of the states", "program": "our DFT code", "known_error": "In our tests on 61 crystals, our DFT code and VASP agreed within 0.05 eV on a centre and 1 point on a share nine times in ten, but another choice of orbitals often changes a share by 10 to 60% of itself, and typically moves a centre by 0.1 eV, or by 0.3 for an early metal's d and 0.7 for a metal's p."}, "notes": ["Our DFT code projects the states on free atoms' orbitals, made orthogonal by Löwdin's method, and our own script averages over energy, so counts and shares are approximate.", "A shell's centre is the mean energy of the middle 80% of its filled states, over all its element's atoms, and its marks are the means around their 10% and 90% points. Its count includes its share of the bonds, so a formally empty shell has one too.", "Energies are from the Fermi level, and states are counted down to −12 eV, or −17 for Sn 5s, Sn 5p, As 4s and As 4p. A shell may have gaps between its marks, so its centre is a mean and needn't be a level. Weight in a distant band can pull a mark far out, and the centre too.", "Densities of states are of both spins, and are converged to about 5%, except beside narrow peaks and in dips. Those at the Fermi level are averaged over about 0.1 eV, so beside a steep edge they take in its tail.", "The rest of the states lies in shells that aren't named, such as most elements' outer s, or in no orbital, as between the atoms. Most metals' empty p shells aren't projected on, so their neighbours' counts and shares take in part of that weight.", "The empty d shell of Sr is projected on for the shares, and not for the counts.", "The d shell of Sr is wide enough to take in part of the neighbours' states, so its weight at the Fermi level can be too high.", "These states are calculated without spin–orbit coupling, which would split Sn 5p."], "structure": {"cell": {"a": 4.538, "c": 10.453}, "sites": [["Sr", "2g", 0, 0.5, 0.2677], ["Pd", "1a", 0, 0, 0], ["Pd", "2g", 0, 0.5, 0.6105], ["Sn", "1b", 0.5, 0.5, 0], ["As", "1c", 0.5, 0.5, 0.5], ["As", "1d", 0, 0, 0.5], ["As", "2g", 0, 0.5, 0.8498]], "relaxed_in": "r²SCAN", "starting_structure": "a calculated one from the Alexandria database"}, "values": {"filled_shells": {"Pd 4d": {"electrons_per_atom": 9.3, "centre_eV": -3.38, "lower_mark_eV": -5.2, "upper_mark_eV": -1.6}, "Sn 5s": {"electrons_per_atom": 1.5, "centre_eV": -7.4, "lower_mark_eV": -12.2, "upper_mark_eV": -1.4}, "Sn 5p": {"electrons_per_atom": 2.4, "centre_eV": null, "lower_mark_eV": null, "upper_mark_eV": -1.2}, "As 4s": {"electrons_per_atom": 1.7, "centre_eV": -11.32, "lower_mark_eV": -12.6, "upper_mark_eV": -4.5}, "As 4p": {"electrons_per_atom": 3.8, "centre_eV": -3.62, "lower_mark_eV": -6.2, "upper_mark_eV": -0.8}}, "states_at_the_fermi_level_per_eV_per_atom": 0.35, "mean_states_per_eV_per_atom_in_ranges_from_the_fermi_level": {"−1.5 to 0 eV": 0.45, "−0.3 to 0 eV": 0.31, "0 to 0.3 eV": 0.36, "0 to 1.5 eV": 0.31}, "shares_at_the_fermi_level_percent": {"As 4p": 47, "Pd 4d": 26, "Sr 4d": 9, "As 4s": 5, "Sn 5p": 4, "Sn 5s": 3, "the rest": 6}, "states_at_the_fermi_level_per_eV_per_atom_of_its_element": {"Sr 4d": 0.17, "Pd 4d": 0.31, "Sn 5s": 0.12, "Sn 5p": 0.14, "As 4s": 0.041, "As 4p": 0.42}}, "ground_state": {"method": "r²SCAN", "program": "our DFT code", "energy_above_hull_meV_per_atom": 107, "magnetic_order": "none"}, "notes_on_the_results": {"notes": ["Part of Sn 5p lies far down, among the s bands, which pull its lower mark down to −11.0 eV, and can pull its centre too, which comes out at −4.44 eV, so neither is given as a value.", "Within 1.5 eV of the Fermi level the density of states, per eV and atom and averaged over about 0.1 eV, is highest (0.64) at the lower end of that range. Within 1.5 eV of the Fermi level it is lowest (0.20) at +1.15 eV."]}, "run_times": {"this_property": ["Our DFT code, r²SCAN single point with density of states, 2 runs (10 atoms, 256 k-points, 1,575-point k-mesh for the density of states): 24 to 32 s each on 16 vCPUs (AMD EPYC).", "Of these, the runs added for the analysis of the shells (methods run: r²SCAN) used 8.5 vCPU-minutes.", "Of these, the runs added for the analysis of the Fermi level (methods run: r²SCAN) used 6.4 vCPU-minutes.", "A calculation may also rest on runs that weren't added for it."]}}